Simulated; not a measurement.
{"formula": "Ga2Sn", "space_group": "P6_3/mmc", "property": "Bader charges", "method": {"name": "r²SCAN, with Bader's analysis of the density", "program": "our DFT code", "known_error": "In our tests on over 100 crystals, our DFT code's and VASP's mean charges of an element differed by 0.01 e in the median, and by about 0.3 e at most, in perchlorates, where our DFT code's match a calculation with all the electrons."}, "notes": ["A Bader charge is not an oxidation state: in a salt it's usually smaller, and in an alloy it also counts how the atoms share the space.", "Our own script averages the atoms' charges, and gives any maximum of the density on a bond between two like atoms of a non-metal or metalloid to those atoms.", "Electrons between the atoms, as in an electride, count as an atom's unless the density has a maximum there.", "The values leave out spin–orbit coupling.", "The remaining notes are on the crystal's structure and ground state.", "r²SCAN puts grey tin, the reference for Sn, about 0.1 eV per atom too far below white tin, the metal (against the real difference in Mehl et al., arXiv:2010.07168). So a metal's formation energy can be about 0.1 eV too high for each Sn atom, as our fit to measured intermetallics also finds, with a wide scatter. That changes its energy above the hull only where elemental Sn is a competing phase."], "structure": {"cell": {"a": 5.612, "c": 9.276}, "sites": [["Ga", "2a", 0, 0, 0], ["Ga", "6h", 0.1709, 0.3418, 0.25], ["Sn", "4f", "1/3", "2/3", 0.5689]], "relaxed_in": "r²SCAN", "starting_structure": "a calculated one from the Open Quantum Materials Database"}, "values": {"mean_charges_e": {"Ga": -0.06, "Sn": 0.13}, "mean_basin_volumes_Å3": {"Ga": 18.8, "Sn": 25.6}}, "ground_state": {"method": "r²SCAN", "program": "our DFT code", "energy_above_hull_meV_per_atom": 212, "magnetic_order": "none"}, "run_times": {"this_property": ["Our DFT code, r²SCAN single point with Bader charges (12 atoms, 486 k-points): 59 s on 4 vCPUs (Intel Xeon)."]}}